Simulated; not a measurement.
{"formula": "TiCr2", "space_group": "P6_3/mmc", "property": "the thermal expansion, the Grüneisen parameter, and the volume and bulk modulus when warm", "method": {"name": "quasi-harmonic phonons, starting from the crystal as relaxed in r²SCAN", "program": "The DFT code; the learned potential PET-OMAD; the learned potential PET-MAD; the learned potential PET-OMat", "settings": {"functional": "r2SCAN", "axes": false}, "run_in": "r²SCAN", "by_quantity": ["bulk modulus: r²SCAN, Reuss's bound at 300 K", "Grüneisen parameter: r²SCAN, quasi-harmonic to first order, at 300 K", "heat capacity: r²SCAN, quasi-harmonic to first order, at constant pressure, with the electrons' part, if any, at 300 K", "linear thermal expansion: r²SCAN, quasi-harmonic to first order, at 300 K; a mean over directions", "mean linear thermal expansion: r²SCAN, quasi-harmonic to first order; a mean over directions"], "in_general": "Phonons at a few wavevectors are calculated with the crystal pulled and pushed, after relaxing it in the chosen functional. Grüneisen's relation gives the expansion, at the volume of 0 K. Further anharmonicity and magnetic disorder are left out. For 50 simple crystals at 300 K, PBEsol and r²SCAN were typically 5–10% off measurement, and one time in ten a quarter off (Adachi, 2009; Corruccini and Gniewek, 1961; others). The DFT code gives the forces and stresses. Our own scripts take the compliance and the phonons by finite differences, and sum over the modes. Learned potentials, on structures that they relaxed, usually guide the choice of wavevectors and swelling.", "caveats": ["Learned potentials only chose its wavevectors and screened its stability.", "This first-order formula was chosen here over the full quasi-harmonic one because it matched measured expansions better, and this crystal may have been among those compared."]}, "caution": "Some of these results are doubtful; see the notes after them.", "values": {"mean_linear_thermal_expansion_at_300_K_by_r²SCAN_in_10⁻⁶/K": 6.1, "mean_linear_thermal_expansion_from_300_to_1000_K_by_r²SCAN_in_10⁻⁶/K": 6.7, "mean_Grüneisen_parameter_at_300_K_by_r²SCAN": 1.34, "thermal_pressure_coefficient_at_300_K_by_r²SCAN_in_MPa/K": 3.79, "Reuss_bulk_modulus_at_300_K_by_r²SCAN_in_GPa": "205.9 (and 210.6 at 0 K without vibrations)", "heat_capacity_at_constant_pressure_at_300_K_by_r²SCAN_in_J/(K·mol_of_atoms)": 22.8, "volume_at_300_K_with_vibrations_by_r²SCAN_in_Å³_per_atom": "13.34 (and 13.25 without them)", "mean_linear_thermal_expansion_at_300_K_in_the_full_quasi-harmonic_approximation_by_r²SCAN_in_10⁻⁶/K": 6.2, "share_of_the_positive_part_of_the_expansion_at_300_K_that_modes_with_a_negative_Grüneisen_parameter_cancel_by_r²SCAN_in_%": 0}, "structure": {"cell": {"a": 4.856, "c": 7.784}, "sites": [["Ti", "4f", "1/3", "2/3", 0.0604], ["Cr", "2a", 0, 0, 0], ["Cr", "6h", 0.8301, 0.6602, 0.25]], "relaxed_in": "r²SCAN", "starting_structure": "a measured one from the Crystallography Open Database"}, "notes_on_the_results": {"notes": ["Thermal expansion, quasi-harmonic to first order, in the DFT code with r²SCAN. The phonons are frozen waves at 2 special wavevectors, in supercells of up to 24 atoms, with the crystal pulled and pushed by up to 0.8%. The wavevectors were chosen by the learned potentials PET-OMAD and PET-MAD, which give 6.4 and 6.4 × 10⁻⁶/K for the mean coefficient, on structures that the potentials relaxed and DFT didn't. In our tests such a set typically missed a denser one's mean coefficient by 1%, and one time in ten by 4%.", "At 300 K the mean linear coefficient is 6.1 × 10⁻⁶/K. The mean coefficient is 2.7 at 100 K, 5.2 at 200 K, 6.4 at 400 K, 6.6 at 500 K, 6.8 at 700 K, 7.0 at 1000 K and 7.1 at 1300 K, and averages 6.7 from 300 to 1000 K. The modes and the stiffness are kept as at 0 K, so a real crystal's coefficient usually rises further when hot.", "At 300 K the coefficient is the mean Grüneisen parameter, 1.34, times the heat capacity, 2.83 J/(K cm³), over three times the bulk modulus, 208.1 GPa by Reuss's bound, all at the volume that zero-point motion gives at 0 K. The first two multiply to the thermal pressure coefficient, by which the pressure rises at fixed volume: 3.79 MPa/K. The full quasi-harmonic approximation, which lets the crystal soften as it swells and here, as a simplification, takes each frequency as a straight line in the strain, gives 6.2 × 10⁻⁶/K, which is no surer.", "The lowest third of the modes, at 174 cm⁻¹ on average and with 63% of their kinetic energy on Cr, have a Grüneisen parameter of 1.13, and add 1.8 × 10⁻⁶/K to the mean coefficient. For the middle third (243 cm⁻¹, 69% on Cr) those are 1.21 and 1.8, and for the highest (300 cm⁻¹, 67% on Cr) 1.73 and 2.4. In our test, a finer set of wavevectors typically moved such a parameter by under 0.1, but by up to 0.4, and a frequency by up to 6%. The electrons add 0.1 × 10⁻⁶/K to the mean coefficient. No mode at these wavevectors has a negative Grüneisen parameter.", "Zero-point motion changes the static crystal's volume by +0.37%, and warming to 300 K by a further +0.32%, which makes 13.34 Å³ per atom. That takes the bulk modulus from the static crystal's 210.6 GPa to 205.9. The heat capacity at 300 K is 22.7 J/(K·mol of atoms) at constant volume, and 22.8 at constant pressure. Of each, 0.4 is the electrons'.", "The calculated modes' frequencies follow, in cm⁻¹ at the volume of 0 K, with each one's Grüneisen parameter under an even pressure in brackets. At A, which stands for 25.0% of the zone: 4 × 67 (1.00), 2 × 139 (1.47), 4 × 216 (1.16), 2 × 227 (1.56), 4 × 237 (0.90), 2 × 244 (0.47), 4 × 255 (1.58), 2 × 260 (1.44), 4 × 289 (1.50), 2 × 304 (1.95), 4 × 306 (1.79), 2 × 383 (1.96). At L, which stands for 75.0% of the zone: 2 × 146 (0.95), 2 × 159 (1.20), 2 × 163 (1.07), 2 × 168 (0.96), 2 × 218 (1.06), 2 × 228 (1.37), 2 × 231 (0.64), 2 × 234 (1.26), 2 × 238 (0.95), 2 × 245 (1.44), 2 × 248 (1.44), 2 × 256 (1.66), 2 × 257 (1.41), 2 × 266 (1.62), 2 × 287 (1.87), 2 × 308 (1.74), 2 × 309 (1.81), 2 × 347 (1.90).", "In DFT the crystal is stable at the wavevectors that were calculated, near the volume that zero-point motion gives it, and hasn't been tested elsewhere. The electrons are smeared by 0.25 eV, which can hide an instability that comes from states near the Fermi level. The crystal is stable throughout the zone in the learned potentials PET-OMAD, PET-MAD and PET-OMat, on structures that the potentials relaxed and DFT didn't. Left out are defects, melting and other changes of phase, and any anharmonicity beyond the modes' shift with strain. In our test the first-order coefficient in plain r²SCAN was 15% too low for Ti, and 11% for Cu."], "on_the_method": {"caveats": ["The crystal is stable throughout the zone in the learned potentials PET-OMAD, PET-MAD and PET-OMat, on structures that the potentials relaxed and DFT didn't. Left out are defects, melting and other changes of phase, and any anharmonicity beyond the modes' shift with strain. In our test the first-order coefficient in plain r²SCAN was 15% too low for Ti, and 11% for Cu.", "The wavevectors were chosen by the learned potentials PET-OMAD and PET-MAD, which give 6.4 and 6.4 × 10⁻⁶/K for the mean coefficient, on structures that the potentials relaxed and DFT didn't. In our tests such a set typically missed a denser one's mean coefficient by 1%, and one time in ten by 4%.", "For the middle third (243 cm⁻¹, 69% on Cr) those are 1.21 and 1.8, and for the highest (300 cm⁻¹, 67% on Cr) 1.73 and 2.4. In our test, a finer set of wavevectors typically moved such a parameter by under 0.1, but by up to 0.4, and a frequency by up to 6%."]}}, "run_times": {"this_calculation": ["The learned potential PET-OMAD, relaxation, and quasi-harmonic phonons in supercells (12-atom unit cell): 60 s on 4 vCPUs (AMD EPYC).", "The learned potential PET-MAD, relaxation, and quasi-harmonic phonons in supercells (12-atom unit cell): 60 s on 4 vCPUs (AMD EPYC).", "The learned potential PET-OMat, relaxation, and quasi-harmonic phonons in supercells (12-atom unit cell): 50 s on 4 vCPUs (AMD EPYC).", "r²SCAN single point, 12 runs (12 atoms, 486 k-points): 16 to 20 s each on 4 vCPUs (AMD EPYC), summing to 3.6 min.", "r²SCAN single point, 18 runs (24 atoms): from 25 s (98 k-points) to 94 s (96 k-points) on 16 vCPUs, summing to 12 min.", "Together these used 3.8 vCPU-hours."]}}